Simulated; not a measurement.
{"formula": "NaRu2O4", "space_group": "Pnma", "property": "relaxed structure and formation energy", "method": {"name": "r²SCAN", "program": "dft", "known_error": "On oxides and halides in our tests, it missed measured formation enthalpies by 0.07 eV per atom and volumes by 1% on average. Its competing phases and elements may have used any of our builds. Put on one zero, their energies agreed within 0.13 meV per atom in nine of ten, but about one magnetic run in fifty ended in another state."}, "notes": ["A learned potential took the relaxation's first steps, and DFT finished it. No distortion of lower symmetry was looked for, except any that an order of spins or orbitals brings, so the crystal may be unstable against one.", "The hull is built from a list of measured and predicted phases of these elements, in the same method. Most of those were relaxed by a learned potential and then loosely by DFT, which in a few left the potential's cell as it was.", "In our tests the cohesive energies of 22 transition metals missed by 0.4 eV per atom on average, and a compound carries its elements' errors in proportion.", "The states at the Fermi level are averaged over about 0.1 eV.", "A label such as Ru1 counts that element's sites, in the structure's order.", "The formation energy is relative to bcc Na, hcp Ru and O₂ molecules.", "Without a U, r²SCAN can turn an insulating oxide or halide with moments into a metal.", "The calculation leaves out spin–orbit coupling, which is strong on Ru, and can change or remove the moments, and with them the order and any gap.", "r²SCAN can give a metal moments that are too large, or that the real one lacks, and can choose the wrong order."], "values": {"formation_energy_eV_per_atom": -1.29, "energy_above_hull_meV_per_atom": 6, "cohesive_energy_eV_per_atom": 4.87, "band_gap_eV": 0.0, "states_at_fermi_level_per_eV_per_atom": 0.28, "unenhanced_sommerfeld_coefficient_mJ_per_K2_per_mol_of_atoms": 0.66, "density_g_per_cm3": 6.46, "volume_Å3_per_atom": 10.62, "magnetic_order": "antiferromagnetic", "kind_of_order_is_decided_in_this_method": true, "net_moment_μB_per_formula_unit": 0.0, "dimensions_of_bonding": 3, "is_polar": false, "nearest_neighbours_Å": {"Ru–O": 1.97, "Na–O": 2.37}, "neighbours": {"Na": "8 O at 2.37 to 2.59 Å", "Ru1 and Ru2": "6 O at 1.97 to 2.05 Å [RuO₆ octahedron, angles 79 to 98°]", "O1, O2 and O3": "3 Ru at 2.01 to 2.05 Å and 2 Na at 2.37 to 2.56 Å", "O4": "3 Ru (1 at 1.97 and 2 at 2.00 Å) and 2 Na at 2.55 and 2.59 Å"}, "shortest_distances_of_other_pairs_Å": {"Na–Na": 2.93, "Ru–Ru": 2.93, "Na–Ru": 2.99}, "lowest_mixture_of_other_formulas": [{"formula": "RuO2", "space_group": "P4_2/mnm", "share_of_atoms": 0.536, "formation_energy_eV_per_atom": -1.193, "structure_is_from": "the Materials Project"}, {"formula": "Na2RuO3", "space_group": "C2/c", "share_of_atoms": 0.429, "formation_energy_eV_per_atom": -1.533, "structure_is_from": "the Materials Project"}, {"formula": "Ru", "share_of_atoms": 0.036}], "energy_above_that_mixture_meV_per_atom": 6}, "structure": {"cell": {"a": 9.261, "b": 2.933, "c": 10.944}, "sites": [["Na", "4c", 0.2406, 0.25, 0.1538], ["Ru", "4c", 0.0602, 0.25, 0.3835], ["Ru", "4c", 0.0855, 0.25, 0.8949], ["O", "4c", 0.0832, 0.25, 0.5676], ["O", "4c", 0.2942, 0.25, 0.843], ["O", "4c", 0.3879, 0.25, 0.5232], ["O", "4c", 0.476, 0.25, 0.2814]], "relaxed_in": "r²SCAN", "before_relaxation": {"source": "a calculated one from the Materials Project", "space_group": "Pnma", "cell": {"a": 9.39, "b": 2.778, "c": 11.168}, "sites": [["Na", "4c", 0.2409, 0.25, 0.156], ["Ru", "4c", 0.06, 0.25, 0.3833], ["Ru", "4c", 0.085, 0.25, 0.8948], ["O", "4c", 0.0864, 0.25, 0.5633], ["O", "4c", 0.2914, 0.25, 0.8395], ["O", "4c", 0.3887, 0.25, 0.5273], ["O", "4c", 0.4724, 0.25, 0.2775]]}}, "notes_on_the_results": {"notes": ["Through its 8 O, Na shares faces with 2 Na and 2 Ru, edges with 5 Ru, and corners with 2 Na and 8 Ru. Through its 6 O, Ru1 shares faces with 2 Na, edges with 4 Ru, and corners with 6 Na and 4 Ru (Ru–O–Ru 125 to 133°). Through its 6 O, Ru2 shares edges with 5 Na and 4 Ru, and corners with 2 Na and 4 Ru (Ru–O–Ru 125 to 133°).", "Learned potentials relaxed some other structures of this formula and put them higher, and DFT didn't calculate them, so one may still be lower. The nearest are in space groups P2/c and Fd-3m, and are estimated to lie about 55 and 70 meV per atom higher.", "The relaxed crystal is itself among the listed phases, one from the Materials Project, and the Materials Project or the COD lists a sample in its space group."]}, "run_times": {"relaxation_and_ground_state": ["The learned potential PET-MAD, first guess at the structure, which DFT may not use (28 atoms): 11 s on 4 vCPUs (Intel Xeon).", "r²SCAN single point, 2 runs (28 atoms): 18 s (108 k-points, light settings) and 36 s (32 k-points, spin-polarised) on 4 vCPUs (AMD EPYC).", "r²SCAN single point, 68 runs (spin-polarised): from 10 s to 2.5 min (both of those: 28 atoms, 108 k-points, light settings) on 16 vCPUs (AMD EPYC), summing to 50 min.", "r²SCAN relaxation, 12 runs (28 atoms): from 20 s (162 k-points, 7 steps) to 2.5 min (162 k-points, spin-polarised, 12 steps) on 16 vCPUs (AMD EPYC), summing to 16 min.", "r²SCAN single point, 2 runs (28 atoms, 108 k-points, spin-polarised, light settings): 44 s to 6.0 min each on 16 vCPUs (AMD EPYC).", "r²SCAN relaxation (28 atoms, 162 k-points, spin-polarised, 6 steps): 13 min on 16 vCPUs (AMD EPYC).", "r²SCAN single point with band energies (28 atoms, 288 k-points, bands at 158 k-points, spin-polarised): 1.7 min on 16 vCPUs (AMD EPYC).", "Together these used 23 vCPU-hours."]}}